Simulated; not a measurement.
{"material": "amorphous SiO₂/largely crystalline HfO₂ with an oxide layer of 75% P and 25% Zr", "family": "dipole layers between amorphous silica and largely crystalline hafnia", "design": {"dopant": "Zr", "codopant": "P", "share": 75}, "added_cations_1e14_per_cm2": {"P": 5.44, "Zr": 1.81}, "method": "Learned potentials made this structure. NEP89 quenched the two films, and PET-MAD relaxed them, and then, with every mass set to 25 u, melted the middle of the stack at 5000 K, held it at 3200 K for 4.5 ps, cooled it to 1400 K in 9 ps and then to 100 K, and relaxed it. r²SCAN at 500 eV (PAW, Γ point, dipole correction) then relaxed it for up to 12 steps, towards 0.12 eV/Å. Atoms tagged 0 stayed where the potentials put them, and those tagged 2 moved as one body. The undoped stacks' and crystalline oxides' values were calculated beforehand in the DFT code, with the same PAW files. A threshold shift is the vacuum step of a blank, which is the same stack with a layer of HfO₂, less this stack's. In trials with P alone, no chain of bonds joined the silica to the hafnia in 3 of 16 cells. The shift of such a cell is that of two separate faces with the oxide between them, and not of a bonded gate stack.", "check_against_measurements": "This method missed its check: for six elements, differences between mean shifts were 0.32 V off, where 0.25 was allowed and predicting no change gives 0.44. That supports a large change's direction, and not its size. The other quantities are unchecked. No measured shift was compared for P. No measured shift was compared for Zr.", "limits": "There is no silicon channel, gate metal or fixed charge, and the layer was put at the interface by hand. The potentials have no explicit long-range electrostatics. PET-MAD's energies favour large dipoles more than r²SCAN's do, so it probably exaggerates differences between layers. The slab's free faces can set its gap. The melt's height is fixed by an assumed volume for each oxide, which the added thickness mostly repeats.", "note": "This is one small glass. Its step scatters from glass to glass by 0.6 to 1.2 V, depending on the layer, so only the mean of many is a prediction. A state's shares are as the DFT code divides it among the atoms, and another division would give other shares.", "zero_of_the_shifts": "The blank only adds HfO₂ to HfO₂, which should shift nothing, yet its vacuum step lies 0.26 ± 0.05 V from that of the stack with no layer, for an unknown cause. So the zero of these shifts is unsure by about that much, and those from the blank were mostly more negative than the measured ones.", "threshold_shift_of_all_cells_V": {"mean": -0.471, "standard_error": 0.108, "cells": 128, "mean_from_the_stack_with_no_layer": -0.206}, "r2SCAN": {"vacuum_step_hafnia_less_silica_eV": -0.789, "slab_gap_eV": 4.176, "highest_filled_state_shares": {"Si": 0.0, "O": 0.94, "Hf": 0.06, "P": 0.0, "Zr": 0.0}, "lowest_empty_state_shares": {"Si": 0.0, "O": 0.39, "Hf": 0.61, "P": 0.0, "Zr": 0.0}, "threshold_shift_V": -1.233, "largest_force_left_eV_per_angstrom": 0.057, "dopants": {"P": {"effective_coordination_number": 3.95, "oxygen_bond_angstrom": 1.535, "share_of_its_oxygens_on_Si": 0.17, "share_of_its_oxygens_on_Hf": 0.61}, "Zr": {"effective_coordination_number": 5.56, "oxygen_bond_angstrom": 2.126, "share_of_its_oxygens_on_Si": 0.17, "share_of_its_oxygens_on_Hf": 0.5}}, "Si_O_Si_bridges": 45, "oxygens_on_one_Si": 6, "O_O_bonds": 0}, "structure_from_the_learned_potentials": {"cell_angstrom": [10.5, 10.5, 30.0], "elements": "Si O Si O Si O Si Si O O O Si O Si O O O Si O O O O Si O Si O O O O Si O O O O O O Si Si Si Si Si O O O O O Si O O O O O O O O O Si O O O Si Si O O O Si O Si O O Si Si O O Hf Hf O O Hf O Hf O O O O Hf Hf O Hf O Hf O O Hf O O O O O Hf O Hf O O O O Hf O O O O Hf O O Hf O O Hf Hf O O Hf O Hf Hf O Hf O O O Hf O O O Hf O O O O O O Hf Hf O P O O O O O P O O O O O P O O Zr P Zr O O P O O P O O O", "tags": "010100001111110111111101100110010010111010000111100000100001010011010010121221122121122112221112211121211111221211112211122212121221221222121222111111111111111111111111111", "positions_angstrom": [[3.743, 9.258, 7.244], [4.749, 3.418, 11.255], [0.996, 9.025, 6.402], [4.573, 2.182, 13.595], [5.669, 6.847, 7.41], [3.729, 0.395, 7.458], [1.188, 6.043, 6.083], [9.689, 3.949, 5.852], [8.98, 8.776, 12.264], [2.002, 7.603, 13.134], [9.318, 3.666, 12.546], [8.709, 1.186, 9.288], [1.609, 7.998, 10.504], [1.899, 4.216, 10.448], [6.398, 7.084, 8.835], [8.616, 6.236, 13.423], [2.207, 1.365, 14.479], [9.16, 4.744, 13.729], [0.453, 4.533, 9.762], [8.936, 10.344, 10.179], [5.308, 4.77, 13.651], [1.675, 2.636, 10.896], [3.985, 4.706, 6.204], [8.52, 0.959, 12.547], [3.524, 0.909, 13.557], [5.349, 4.508, 5.279], [6.988, 3.467, 7.112], [8.647, 2.416, 10.381], [2.998, 0.763, 12.043], [10.188, 5.199, 8.517], [9.614, 4.097, 7.479], [0.391, 0.335, 11.896], [8.946, 6.193, 8.802], [3.477, 3.138, 6.443], [2.087, 5.422, 11.562], [4.702, 2.614, 8.525], [5.35, 3.335, 12.754], [8.901, 7.149, 12.072], [4.815, 3.831, 9.658], [4.295, 1.884, 7.14], [8.334, 2.48, 11.985], [2.595, 9.152, 6.095], [4.532, 5.652, 7.455], [8.241, 4.316, 5.146], [0.747, 9.041, 8.013], [3.256, 4.4, 9.54], [1.468, 6.936, 11.745], [7.758, 6.605, 11.044], [10.372, 6.645, 11.702], [8.18, 1.117, 6.108], [0.695, 7.567, 5.736], [9.844, 1.242, 8.118], [0.072, 10.287, 5.914], [0.232, 5.026, 5.266], [1.833, 0.098, 9.803], [2.716, 5.594, 5.679], [6.854, 4.629, 5.961], [5.634, 1.477, 6.328], [7.288, 1.22, 8.519], [6.893, 2.963, 12.514], [9.772, 1.103, 6.466], [9.354, 10.291, 11.76], [5.046, 8.304, 6.907], [3.22, 8.6, 8.637], [6.298, 4.708, 9.626], [7.387, 6.039, 9.563], [6.85, 6.189, 6.471], [1.798, 9.049, 9.284], [0.929, 5.877, 7.694], [10.278, 2.436, 5.668], [1.695, 1.006, 11.141], [7.044, 1.832, 7.023], [4.558, 8.152, 21.215], [3.018, 2.986, 22.841], [3.03, 5.8, 17.296], [1.769, 6.478, 24.427], [5.872, 4.733, 24.851], [10.116, 6.098, 16.534], [0.528, 6.415, 20.701], [0.623, 4.729, 24.854], [1.77, 2.98, 24.427], [2.82, 3.085, 19.198], [8.268, 2.98, 22.842], [1.923, 4.988, 21.059], [10.471, 2.825, 19.91], [9.681, 8.228, 23.323], [7.02, 2.981, 24.428], [2.114, 7.374, 16.444], [4.015, 2.472, 17.815], [0.625, 8.229, 24.848], [4.432, 8.232, 23.323], [5.547, 9.982, 23.038], [4.609, 4.704, 21.252], [0.49, 7.764, 17.772], [1.978, 7.895, 20.992], [0.625, 1.231, 24.85], [8.266, 6.484, 22.841], [7.238, 8.493, 20.556], [0.875, 9.318, 18.902], [8.894, 0.111, 16.695], [3.066, 4.734, 24.799], [8.142, 6.735, 20.354], [0.295, 6.477, 23.038], [5.559, 3.095, 19.052], [4.426, 6.206, 18.784], [9.893, 8.148, 21.259], [5.758, 9.675, 20.796], [5.416, 1.24, 21.218], [0.297, 2.981, 23.037], [3.016, 9.98, 22.84], [7.088, 9.921, 17.818], [9.682, 4.729, 23.324], [4.881, 9.858, 18.976], [9.532, 5.213, 21.223], [0.996, 9.689, 20.821], [1.948, 0.937, 20.901], [8.317, 1.234, 24.799], [1.768, 9.979, 24.424], [6.102, 5.085, 18.354], [1.843, 6.376, 18.876], [8.116, 4.107, 14.828], [9.682, 1.231, 23.324], [5.874, 1.231, 24.853], [7.018, 6.482, 24.426], [6.252, 3.1, 20.897], [3.067, 8.231, 24.798], [3.485, 6.38, 20.648], [3.066, 1.233, 24.792], [9.317, 8.632, 17.081], [8.314, 4.732, 24.796], [4.432, 4.732, 23.324], [9.333, 1.029, 18.53], [8.317, 8.231, 24.799], [8.266, 9.982, 22.842], [1.802, 2.898, 20.819], [5.546, 2.981, 23.039], [3.017, 6.481, 22.841], [5.875, 8.234, 24.85], [2.403, 1.439, 16.939], [0.293, 9.98, 23.038], [6.967, 5.039, 20.166], [4.434, 1.231, 23.322], [7.02, 9.981, 24.428], [5.546, 6.483, 23.036], [9.378, 1.73, 19.887], [9.824, 3.582, 16.564], [7.992, 2.315, 20.19], [9.762, 0.738, 21.024], [7.203, 6.8, 18.22], [7.806, 9.557, 15.372], [1.707, 0.683, 15.817], [4.434, 4.236, 17.042], [4.921, 7.335, 13.549], [2.043, 9.699, 15.745], [5.266, 8.803, 16.671], [0.177, 0.776, 15.898], [8.285, 3.374, 16.186], [1.611, 4.482, 16.526], [7.453, 4.071, 17.201], [3.146, 8.218, 14.652], [5.211, 6.142, 14.437], [7.309, 8.016, 16.479], [3.93, 6.18, 15.342], [8.023, 1.915, 16.037], [5.548, 10.018, 17.598], [6.42, 6.367, 15.366], [5.136, 0.877, 17.048], [0.217, 4.814, 16.073], [0.119, 4.747, 14.506], [9.77, 6.786, 19.129], [4.005, 9.964, 14.046]]}, "structure_after_r2SCAN": {"cell_angstrom": [10.5, 10.5, 30.0], "elements": "Si O Si O Si O Si Si O O O Si O Si O O O Si O O O O Si O Si O O O O Si O O O O O O Si Si Si Si Si O O O O O Si O O O O O O O O O Si O O O Si Si O O O Si O Si O O Si Si O O Hf Hf O O Hf O Hf O O O O Hf Hf O Hf O Hf O O Hf O O O O O Hf O Hf O O O O Hf O O O O Hf O O Hf O O Hf Hf O O Hf O Hf Hf O Hf O O O Hf O O O Hf O O O O O O Hf Hf O P O O O O O P O O O O O P O O Zr P Zr O O P O O P O O O", "tags": "010100001111110111111101100110010010111010000111100000100001010011010010121221122121122112221112211121211111221211112211122212121221221222121222111111111111111111111111111", "positions_angstrom": [[3.743, 9.258, 7.244], [4.725, 3.287, 11.185], [0.996, 9.025, 6.402], [4.576, 2.02, 13.532], [5.669, 6.847, 7.41], [3.729, 0.395, 7.458], [1.188, 6.043, 6.083], [9.689, 3.949, 5.852], [9.048, 8.763, 12.252], [2.043, 7.543, 13.102], [9.237, 3.735, 12.331], [8.711, 1.142, 9.268], [1.604, 8.015, 10.498], [1.914, 4.203, 10.421], [6.398, 7.084, 8.835], [8.676, 6.223, 13.426], [2.175, 1.133, 14.279], [9.164, 4.69, 13.611], [0.464, 4.508, 9.739], [8.948, 10.307, 10.16], [5.288, 4.584, 13.506], [1.708, 2.623, 10.88], [3.985, 4.706, 6.204], [8.634, 0.96, 12.521], [3.554, 0.735, 13.424], [5.349, 4.508, 5.279], [6.988, 3.467, 7.112], [8.664, 2.381, 10.318], [3.083, 0.671, 11.888], [10.188, 5.199, 8.517], [9.614, 4.097, 7.479], [0.462, 0.291, 11.834], [8.946, 6.193, 8.802], [3.477, 3.138, 6.443], [2.105, 5.411, 11.522], [4.702, 2.614, 8.525], [5.335, 3.155, 12.665], [8.938, 7.14, 12.065], [4.817, 3.824, 9.645], [4.295, 1.884, 7.14], [8.342, 2.439, 11.904], [2.595, 9.152, 6.095], [4.532, 5.652, 7.455], [8.241, 4.316, 5.146], [0.747, 9.041, 8.013], [3.268, 4.406, 9.515], [1.487, 6.919, 11.717], [7.774, 6.609, 11.05], [10.392, 6.617, 11.662], [8.18, 1.117, 6.108], [0.695, 7.567, 5.736], [9.844, 1.242, 8.118], [0.072, 10.287, 5.914], [0.232, 5.026, 5.266], [1.83, 0.121, 9.709], [2.716, 5.594, 5.679], [6.854, 4.629, 5.961], [5.634, 1.477, 6.328], [7.288, 1.22, 8.519], [6.868, 2.787, 12.416], [9.772, 1.103, 6.466], [9.42, 10.269, 11.728], [5.046, 8.304, 6.907], [3.22, 8.6, 8.637], [6.292, 4.71, 9.635], [7.386, 6.042, 9.573], [6.85, 6.189, 6.471], [1.799, 9.052, 9.276], [0.929, 5.877, 7.694], [10.278, 2.436, 5.668], [1.741, 0.99, 11.071], [7.044, 1.832, 7.023], [4.44, 7.701, 20.959], [2.894, 2.513, 22.584], [3.029, 5.531, 17.094], [1.645, 6.005, 24.171], [5.748, 4.26, 24.595], [10.103, 5.781, 16.338], [0.432, 5.954, 20.466], [0.498, 4.256, 24.597], [1.646, 2.507, 24.171], [2.813, 2.658, 19.031], [8.143, 2.507, 22.585], [1.821, 4.531, 20.815], [10.4, 2.371, 19.671], [9.557, 7.755, 23.067], [6.895, 2.508, 24.171], [2.111, 7.136, 16.306], [3.96, 2.156, 17.586], [0.501, 7.756, 24.591], [4.308, 7.759, 23.066], [5.422, 9.509, 22.781], [4.504, 4.231, 20.995], [0.438, 7.432, 17.585], [1.855, 7.449, 20.796], [0.5, 0.758, 24.594], [8.142, 6.01, 22.584], [7.106, 8.078, 20.294], [0.832, 8.96, 18.712], [8.842, -0.191, 16.4], [2.941, 4.261, 24.543], [8.074, 6.346, 20.106], [0.171, 6.004, 22.781], [5.538, 2.688, 18.788], [4.405, 5.854, 18.593], [9.746, 7.673, 21.011], [5.621, 9.233, 20.537], [5.314, 0.795, 20.942], [0.173, 2.508, 22.78], [2.892, 9.507, 22.583], [6.968, 9.572, 17.51], [9.558, 4.256, 23.068], [4.781, 9.41, 18.688], [9.429, 4.76, 20.954], [0.925, 9.254, 20.638], [1.862, 0.5, 20.701], [8.192, 0.761, 24.542], [1.644, 9.506, 24.168], [6.062, 4.709, 18.143], [1.803, 5.99, 18.664], [8.145, 3.942, 14.665], [9.558, 0.758, 23.067], [5.75, 0.758, 24.596], [6.894, 6.008, 24.17], [6.168, 2.664, 20.657], [2.942, 7.758, 24.541], [3.392, 5.936, 20.412], [2.942, 0.759, 24.536], [9.282, 8.344, 16.879], [8.189, 4.259, 24.539], [4.308, 4.259, 23.068], [9.239, 0.632, 18.258], [8.193, 7.758, 24.543], [8.142, 9.509, 22.585], [1.722, 2.459, 20.604], [5.422, 2.508, 22.782], [2.893, 6.008, 22.584], [5.751, 7.76, 24.594], [2.25, 1.266, 16.736], [0.169, 9.507, 22.781], [6.878, 4.644, 19.955], [4.31, 0.758, 23.065], [6.896, 9.508, 24.172], [5.421, 6.01, 22.78], [9.294, 1.297, 19.638], [9.86, 3.265, 16.321], [7.915, 1.884, 19.942], [9.655, 0.276, 20.755], [7.156, 6.428, 17.994], [7.782, 9.203, 15.111], [1.654, 0.455, 15.606], [4.397, 3.925, 16.834], [4.967, 7.147, 13.414], [2.09, 9.498, 15.616], [5.15, 8.452, 16.349], [0.119, 0.454, 15.595], [8.311, 3.1, 15.964], [1.638, 4.201, 16.304], [7.487, 3.726, 17.028], [3.251, 8.072, 14.613], [5.219, 5.94, 14.283], [7.314, 7.696, 16.284], [3.955, 5.967, 15.195], [8.039, 1.651, 15.726], [5.423, 9.643, 17.315], [6.446, 6.087, 15.19], [4.975, 0.498, 16.794], [0.241, 4.52, 15.868], [0.154, 4.522, 14.302], [9.718, 6.393, 18.879], [4.059, 9.805, 13.9]]}, "run_times": ["melt and quench of 2 cells with the learned potential PET-MAD, 64 runs (171 atoms): 2,041 to 5,690 s each on 4 vCPUs (AMD EPYC, Intel Xeon).", "r²SCAN relaxation, 128 runs (171 atoms): 149 to 889 s each on 16 vCPUs (AMD EPYC, Intel Xeon).", "HSE06 single point, 4 runs (171 atoms): 454 to 640 s each on 16 vCPUs (AMD EPYC, Intel Xeon)."]}